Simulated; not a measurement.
{"fragment": "CH3N(CH)NH2", "formula": "C2H6N2", "face": "Rh(111)", "about": "Part of a network of reactions for the thermal atomic layer deposition of Rh on itself. The slab was cut from the crystal at rev-vdW-DF2's lattice (a = 3.811 Å), and is 6.6 Å thick, with its lowest 50% of atoms held. In rev-vdW-DF2's tests of this slab with Cl, CO and an adatom, a finer k-mesh than the energies' moved an energy of adsorption by up to 0.01 eV (0.6%), a wider cell (where the site was the same) by 0.04 eV (2.1%), and more held layers by 0.06 eV (3.0%), where the percentages are of those energies' mean size. The clean slab has no moment in rev-vdW-DF2, but r²SCAN+rVV10 has a magnetic state that is 3 meV an atom lower, which isn't used.", "method": "Plane-wave PAW DFT. rev-vdW-DF2 made the structures and vibrations, from starts that learned potentials proposed, and r²SCAN+rVV10, optB88-vdW and RPBE are single points on those structures. optB88-vdW is close kin to rev-vdW-DF2, so their agreement shows little, and RPBE has no dispersion, so it binds large fragments too weakly. A star marks what is adsorbed. Each fragment is alone in its cell on a clean face, where a film that grows is crowded and rough. Energies are electronic, with no zero-point energy unless they say so. The slab is Rh64, with its lowest 32 atoms held, in a cell of 1.01 nm² by 25 Å, with a dipole correction. Its k-mesh is 2×2 shifted for structures and 3×3 shifted for energies, which are extrapolated from a Gaussian smearing of 0.2 eV. Each energy had a search for lower electronic states. rev-vdW-DF2's also tested for a magnet, and the other methods have spin only where it found one. Free molecules and solids were relaxed in rev-vdW-DF2 too, in cells and meshes of their own, and each method has one cutoff for them and the slab. Atoms count as bonded within 1.22 times the sum of their covalent radii plus 0.1 Å, and hollows of different stacking aren't told apart. Wavenumbers are with the slab held still, so by the reduced mass the stretch of a bond to one of its atoms is too low, by up to about half where that atom is much the lighter.", "search": "The learned potential PET-MAD relaxed 112 starts, which were made by docking it at random sites. It then tried 64 changes to the lowest. Another learned potential relaxed 144 more starts. DFT relaxed 5 of the proposed structures.", "known_errors": ["Against 9 binding energies of H, O and small molecules on Ru, Rh and Ir, derived from measurements, the mean absolute error was 0.33 eV (29% of the mean size) in rev-vdW-DF2, 0.49 (43%) in r²SCAN+rVV10, 0.33 (29%) in optB88-vdW and 0.29 (25%) in RPBE. In rev-vdW-DF2, all of them were too strong. RPBE's error is mostly that of NH₃ and two alkanes, which it binds too weakly or not at all. In rev-vdW-DF2, 7 differences between them of over 0.2 eV (0.61 on average) were 25% off, and 100% had the right sign. So rev-vdW-DF2 missed our pass mark (0.2 eV and 25%, with differences under 50% off and 85% right in sign). Trends between faces are barely tested. No measured case had a halogen, a precursor or a large ligand, or was on Mo or a compound.", "A random 75 early fragments were searched again, about three times as hard and from another seed. In rev-vdW-DF2 that found a state over 0.1 eV lower (3% of a mean formation energy) in 6 of them, by at most 0.8 eV. The larger ones among them had had about 50 to 65 starts on PET-MAD, where later ones have 112."], "first_starts_that_became_something_else_on_PET-MAD": {"CH3N(C)NH2* + H*": 1}, "formation_energy_eV": {"reaction": "2 CH4(g) + 2 NH3(g) → CH3N(CH)NH2* + 4 H2(g)", "rev-vdW-DF2": 2.4, "r²SCAN+rVV10": 2.57, "optB88-vdW": 2.44, "RPBE": 4.23, "range": "1.83 eV, 63% of their mean size (0.17 eV without RPBE)", "signs": "agree"}, "in_rev-vdW-DF2": {"bonded": "C to 2 Rh; N to 1 Rh (×2)", "bonds_to_the_slab_Å": {"C1–Rh(s)": [2.0, 2.07], "N3–Rh(s)": [2.09], "N8–Rh(s)": [2.17]}, "own_bonds_Å": {"C1–N3": 1.48, "N3–C4": 1.48, "N3–N8": 1.49}, "bader_charge_e": -0.08, "bader_charges_e": {"C1": 0.01, "N3": -0.65, "C4": 0.29, "N8": -0.66}, "work_function_eV": {"clean": 5.43, "with_it": 3.97}, "d_band_centre_of_the_bonded_atoms_when_clean_eV": -1.77, "largest_move_of_a_slab_atom_Å": 0.19, "wavenumbers_cm-1": "136 143 187 249 288 321 372 484 508 572 602 654 733 819 1016 1035 1090 1144 1178 1251 1380 1417 1432 1520 2890 2912 3008 3040 3257 3368", "poses_and_their_eV_above_it_on_the_structures_mesh": [["C to 2 Rh; N to 1 Rh (×2)", 0.0], ["C to 2 Rh; N to 1 Rh", 0.04], ["C to 2 Rh; N to 1 Rh", 0.05]], "structure_Å": "C1 0.00 0.00 1.59; H2 -0.08 -0.65 2.48; N3 0.21 1.42 1.96; C4 -0.56 1.89 3.12; H5 -1.62 1.65 2.92; H6 -0.22 1.39 4.04; H7 -0.46 2.98 3.21; N8 1.66 1.73 2.10; H9 1.74 2.63 2.59; H10 2.11 0.98 2.65; Rh(s) -1.48 -0.32 0.18; Rh(s) 1.19 -0.43 0.04; Rh(s) -0.22 2.05 0.01; Rh(s) 2.48 1.97 0.10"}, "run_times": ["a search for a fragment's poses with the learned potential PET-MAD (74 atoms): 465 s on 16 vCPUs (AMD EPYC).", "relaxations with a learned potential, and not DFT (74 atoms): 22 s on one shared H100.", "rev-vdW-DF2 relaxation of a slab, 6 runs (64 to 74 atoms): 27 to 204 s each on 16 vCPUs (AMD EPYC).", "rev-vdW-DF2 single point on a slab, with a search for lower electronic states, 4 runs (64 to 74 atoms): 18 to 455 s each on 16 vCPUs (AMD EPYC).", "r²SCAN+rVV10 single point on a slab, with a search for lower electronic states, 2 runs (64 to 74 atoms): 101 to 189 s each on 16 vCPUs (AMD EPYC).", "optB88-vdW single point on a slab, with a search for lower electronic states, 2 runs (64 to 74 atoms): 40 to 82 s each on 16 vCPUs (AMD EPYC).", "RPBE single point on a slab, with a search for lower electronic states, 2 runs (64 to 74 atoms): 29 to 53 s each on 16 vCPUs (AMD EPYC).", "rev-vdW-DF2 force constants of an adsorbate by finite differences in the DFT code, 2 runs (74 atoms): 553 to 664 s each on 16 vCPUs (AMD EPYC)."]}